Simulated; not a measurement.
{"film": "amorphous In–Ga–Zn oxide (In:Ga:Zn = 2:1:1)", "defect": "one added O", "series": "Added O atoms in amorphous In–Ga–Zn oxide (In:Ga:Zn = 2:1:1), from site to site", "method": "Plane-wave PAW DFT in our DFT code, at the one k-point (¼, ¼, ¼) and at the film's own fixed lattice. r²SCAN found the structures, with the middle of a smooth cutoff at 330 eV in the searches and then at 540 eV. HSE06, DD-PBE0 and HISS are single points at those structures, at 510 eV. DD-PBE0 has 1/ε∞ = 0.267 of exact exchange, by the film's calculated ε∞, and HISS is a double range-separated hybrid. An even number of electrons was relaxed without spin, and then tested for a lower magnetic state in r²SCAN, but in the hybrids only at a peroxide's saddles with a narrow gap. \"HSE06, relaxed\" is no single point, but has each structure converged again in HSE06. At each charge DFT relaxed starting structures about the site. Where a first round of those gave a form of the wanted sort, with an even number of electrons, a learned potential proposed more. The lowest form of that sort was taken, which needn't be the lowest in the cell. Where hops were searched, it then settled, step by step, into any lower minimum that it reaches with its charge kept, either over less than 0.2 eV or, if that minimum is no hop away, by a way no higher than its lowest hop. The film wasn't annealed about it. At −2 the added O is an oxide ion like the rest, and is taken to be the one that is left over when all O are matched to the perfect film's sites by the least movement. At 0 two O are bonded, as a peroxide. The first starts lay within about 3.5 Å of the chosen O, and were followed wherever they relaxed to. The charge −1, which has one hole within 4.2 Å of the added O, was searched from their forms. A single hole counts as trapped if two atoms have at least 0.45 of its spin in r²SCAN, by Hirshfeld's moments. r²SCAN tends to spread a hole, and to distort the film too little about it. It may find none where a hybrid would, and the hybrids' single points may bind one too weakly. That, or a missed form, would make the correlation energy U too low. So a hole was also relaxed in HSE06 directly, with the metals pushed back from one O near the defect, and the spin set there. It began from r²SCAN's lowest minimum, or from the form with no hole, and r²SCAN's starts may include its result. In \"HSE06, relaxed\", levels and comparisons between sites take the lower of the two forms, unless that hole went over 4.2 Å away. Where it's over 0.1 eV the lower, those comparisons leave out the other methods' values that involve this charge, as a film's means always do. They leave out those values in every method where HSE06's hole didn't stay at the defect, and r²SCAN's lies over 0.2 eV above one that spread or went elsewhere. A formation energy has the Fermi level at the same method's conduction edge, counts O from ½O₂ at rest, and has Kumagai and Oba's correction for a charge's images. A level (q/q′) is the Fermi level at which those charges' lowest forms tie. Unless they say otherwise, levels are counted from the same method's conduction edge in the perfect cell, with its atoms at rest, so a positive one is in the band. The valence edge is that cell's highest filled level, and a level under it means that the holes would rather be in the band. Two charges' forms may lie at different places, and what is calculated from both then includes the energy of that move. The edges are from a 2×2×2 mesh through Γ. Electrons that spread over more than a quarter of the atoms are the band's, and give no value. Atoms' charges and spins, lengths and harmonic wavenumbers are r²SCAN's, the last with all but the defect's own atoms held. A free energy adds the ideal gases, those atoms' modes and an O₂'s spin states, less the chosen O's three modes for each O of the film that those atoms include or replace, and no other change in the film's vibrations or edges. To see whether the glass itself had relaxed, each of r²SCAN's forms was undone and relaxed, which can miss a gain. A form one hop away wasn't, and may include one. It's the end of a hop that was recorded, and others may end lower. In, Ga and Zn count as bonded to O, F or N within 2.65, 2.35 and 2.5 Å, and to Cl within 0.35 more. Two anions are bonded within 2.1 Å, or 2.3 with Cl. A metal's count of O leaves out an added O₂. Its bond to O is broken or made if it passes that length by 0.15 Å on both sides. Coordinates are in Å from the middle of the defect's anions, or from the O that has most of a lone hole, as are a form's distances to the chosen site and to other forms. The film's change leaves out any atom that is added or taken out, with its bonds.", "film's_making": "The film is modelled by 8 cubic, periodic and stoichiometric cells of 171 atoms, with no surface and no hydrogen of their own. A learned potential cooled each from a melt, at 10 K/ps from 1,900 to 700 K, at no pressure. r²SCAN relaxed the cells to zero pressure, though a cube keeps a shear stress of about 1 GPa, and aged them: it put a vacancy (neutral, and +2) or a proton at each O, or a hydride beside each metal atom, relaxed, undid that and relaxed again, and kept any form that was over 0.04 eV lower with no O–O or metal–metal bond. A wider search can still find lower ones. A sputtered or ALD film isn't made so, and its structure may differ.", "known_errors": "At 30 sites of ten such defects in three compositions, r²SCAN's search was repeated with up to twice the starts and other random shakes. Of their 55 forms, 51 kept their energy within 0.05 eV. The other four differed by 0.3 to 0.5 eV (20 to 35% of r²SCAN's mean gap), two each way, so a search can miss a lower form. In cells four times as large, relaxed again in r²SCAN at the lower cutoff and with no new search, 55 formation energies moved by 0.13 eV, and 39 levels by 0.12 (root mean squares; both about 9% of that gap). Those of charged added O, of two holes and of two trapped electrons moved by up to 0.5. At the same structures, 16 r²SCAN levels differed in VASP by 0.04 eV, and 47 formation energies by 0.08 (root mean squares; 3 and 6% of that gap). From each method's conduction edge, 27 two-electron levels of added O, and of N, F or Cl in an O's place, lay on average 0.60 eV higher in r²SCAN than in the RPA with G₀W₀'s edge, and 0.42 higher in HSE06 (20 and 14% of G₀W₀'s gap). DD-PBE0's and HISS's differed from the RPA's by 2 and 4% of it (root mean squares).", "lab_check": "No energy or level of this defect in an amorphous film was compared with a measurement, so those and their trends with composition are unchecked. We found no sound measured energy of a peroxide of In, Ga or Zn. In crystals, the enthalpies of making Li₂O₂, SrO₂ and BaO₂ from their metals' oxides and O₂ were compared with measured ones, at 298 K and with r²SCAN's harmonic modes. HSE06's were too high by 0.29 eV for each added O (a root mean square; 49% of their size), which misses our bar of 0.2 eV, DD-PBE0's by 49%, HISS's by 41% and r²SCAN's by 27%. HSE06's changes between metals were off by 17% of the measured changes, within our bar of 50%. HSE06's gap of amorphous InGaZnO₄ is 21% under measured ones, and DD-PBE0's and HISS's are 8 to 9% over.", "cell": {"atoms": "In36 Ga18 Zn18 O99", "side_Å": 13.07, "film's_density_g/cm³": 6.1}, "site": "cell 1, site 106, an O that was chosen at random, apart from its cell's others", "cell's_gap_eV": {"r²SCAN": 1.39, "HSE06": 2.46, "DD-PBE0": 3.31, "HISS": 3.38, "HSE06, relaxed": 2.52}, "calculated_static_permittivity_in_the_correction": 13.8, "charges": [{"charge": "0", "starting_structures": "51", "it_is": "a peroxide ion", "bonds": ["O–O at 1.466 Å"], "its_anions": [{"atom": "O", "its_metals_(and_how_many_O_each_has)": "Ga at 2.01 Å (6 O), In at 2.18 Å (5 O)", "Bader_charge_e": -0.68}, {"atom": "O", "its_metals_(and_how_many_O_each_has)": "In at 2.20 Å (5 O), In at 2.21 Å (5 O), In at 2.60 Å (6 O)", "Bader_charge_e": -0.72}], "from_the_chosen_site_Å": 2.78, "film's_change": {"furthest_move": "In by 0.87 Å", "move_over_0.5_Å": "1 In and 3 O", "bonds_broken": "4 In–O", "bonds_made": "2 In–O"}, "atoms_within_3.5_Å_xyz": "O 0.60 0.36 -0.22; O -0.60 -0.36 0.22; Ga 1.83 1.00 1.23; In -1.40 0.58 2.04; In 0.19 2.01 -1.58; In -0.72 -2.39 -0.62; O 0.44 -1.78 -2.24; O -1.31 0.76 -2.49; O 0.44 1.50 2.46; In -2.84 0.23 -0.98; O -2.58 1.52 0.60; O 0.42 -2.96 1.01; O 1.35 2.95 0.18; O 2.47 -0.52 2.11; O 3.18 1.03 -0.34; O -2.36 -1.70 -1.78; O -1.87 -1.38 2.56", "its_own_atoms'_wavenumbers_cm⁻¹": [896, 508, 463, 335, 248, 232], "formation_energy_eV": {"r²SCAN": 0.7, "HSE06": 0.96, "DD-PBE0": 0.96, "HISS": 0.98, "HSE06, relaxed": 0.95}, "to_add_for_a_free_energy_eV": {"against": "0.2 bar of O₂"}}, {"charge": "−1", "starting_structures": "15, of which 7 spread the hole over many atoms", "its_anions": [{"atom": "O", "its_metals_(and_how_many_O_each_has)": "In at 2.25 Å (6 O), In at 2.26 Å (5 O), Zn at 2.35 Å (5 O)", "Bader_charge_e": -0.88, "spin": 0.7}], "atoms_with_at_least_0.1_of_the_hole's_spin": [{"atom": "O", "its_metals_(and_how_many_O_each_has)": "In at 2.25 Å (6 O), In at 2.26 Å (5 O), Zn at 2.35 Å (5 O)", "Bader_charge_e": -0.88, "spin": 0.7, "is_the_defect's_own_atom": true}], "from_the_chosen_site_Å": 5.17, "film's_change": {"furthest_move": "In by 0.34 Å"}, "atoms_within_3.5_Å_xyz": "O 0.00 0.00 0.00; In 1.39 1.20 1.29; In -1.56 1.62 -0.21; Zn 0.78 -1.81 1.27; Ga -1.54 -1.63 -0.86; O -1.12 -2.09 0.87; O -2.19 0.05 -1.50; O 0.31 2.65 0.02; O 2.39 -0.65 1.00; O 0.19 0.19 2.75; O -0.34 -1.61 -2.28; O 2.20 0.19 -2.07; In 1.62 -1.88 -1.76; O -2.43 1.36 1.64; In 1.72 2.27 -1.77; In -0.74 0.16 -3.29; O -0.21 2.09 -2.69; O 1.36 -3.16 -0.15", "formation_energy_eV": {"r²SCAN": 0.4, "HSE06": 0.6, "DD-PBE0": 0.2, "HISS": 0.04, "HSE06, relaxed": 0.55}, "of_which_the_images'_correction_in_r²SCAN_eV": 0.11, "the_hole_as_it_relaxed_in_HSE06_directly,_with_that_method's_lengths_and_spins": {"its_anions": [{"atom": "O", "its_metals_(and_how_many_O_each_has)": "In at 2.24 Å (5 O), In at 2.25 Å (6 O), Zn at 2.44 Å (5 O)", "spin": 0.83}], "atoms_with_at_least_0.1_of_the_hole's_spin": [{"atom": "O", "its_metals_(and_how_many_O_each_has)": "In at 2.24 Å (5 O), In at 2.25 Å (6 O), Zn at 2.44 Å (5 O)", "spin": 0.83, "is_the_defect's_own_atom": true}], "from_the_chosen_site_Å": 5.16, "from_the_other_charges'_forms_Å": {"0": 5.2, "−2": 3.3}, "film's_change": {"furthest_move": "In by 0.30 Å"}, "formation_energy_eV": {"HSE06, relaxed": 0.55}}}, {"charge": "−2", "starting_structures": "48", "it_is": "an oxide ion", "its_anions": [{"atom": "O", "its_metals_(and_how_many_O_each_has)": "Zn at 1.93 Å (4 O), Ga at 2.03 Å (5 O), In at 2.29 Å (5 O), In at 2.41 Å (6 O)", "Bader_charge_e": -1.29}], "from_the_chosen_site_Å": 5.58, "film's_change": {"furthest_move": "O by 1.41 Å", "move_over_0.5_Å": "3 O, 1 Zn and 1 Ga", "bonds_broken": "1 Ga–O and 2 Zn–O", "bonds_made": "1 Zn–O"}, "atoms_within_3.5_Å_xyz": "O 0.00 0.00 0.00; Zn -0.19 1.39 -1.33; Ga -0.83 1.27 1.34; In -1.28 -1.37 -1.31; In 1.63 -1.77 0.11; O -1.72 1.93 -0.10; O 0.67 -1.95 -1.71; O 0.82 2.32 1.45; O 2.31 -0.67 1.71; O -2.19 -1.94 0.42; O -1.18 0.09 2.71; Zn 2.41 1.21 1.45; In -1.10 -1.92 2.24; O 0.50 -2.97 1.50", "its_own_atoms'_wavenumbers_cm⁻¹": [506, 425, 318], "formation_energy_eV": {"r²SCAN": -0.6, "HSE06": -0.7, "DD-PBE0": -1.46, "HISS": -1.69, "HSE06, relaxed": -0.74}, "of_which_the_images'_correction_in_r²SCAN_eV": 0.32, "to_add_for_a_free_energy_eV": {"against": "0.2 bar of O₂"}}], "between_the_charges'_forms_in_r²SCAN_Å": {"0 and −1": 5.2, "0 and −2": 5.3, "−1 and −2": 3.4}, "levels_from_the_conduction_edge_eV": {"(0/−2)": {"r²SCAN": -0.65, "HSE06": -0.83, "DD-PBE0": -1.21, "HISS": -1.34, "HSE06, relaxed": -0.85}, "(0/−1)": {"r²SCAN": -0.3, "HSE06": -0.36, "DD-PBE0": -0.76, "HISS": -0.95, "HSE06, relaxed": -0.4}, "(−1/−2)": {"r²SCAN": -1.0, "HSE06": -1.3, "DD-PBE0": -1.66, "HISS": -1.72, "HSE06, relaxed": -1.29}}, "those_levels_over_the_valence_edge_eV": {"(0/−2)": {"r²SCAN": 0.74, "HSE06": 1.63, "DD-PBE0": 2.1, "HISS": 2.04, "HSE06, relaxed": 1.67}, "(0/−1)": {"r²SCAN": 1.09, "HSE06": 2.1, "DD-PBE0": 2.56, "HISS": 2.43, "HSE06, relaxed": 2.12}, "(−1/−2)": {"r²SCAN": 0.39, "HSE06": 1.16, "DD-PBE0": 1.65, "HISS": 1.65, "HSE06, relaxed": 1.23}}, "correlation_energy_U,_the_second_electron's_level_less_the_first's_eV": {"r²SCAN": -0.7, "HSE06": -0.94, "DD-PBE0": -0.91, "HISS": -0.77, "HSE06, relaxed": -0.89}, "stablest_of_these_charges_at_the_conduction_edge,_before_any_hop": {"r²SCAN": "−2", "HSE06": "−2", "DD-PBE0": "−2", "HISS": "−2", "HSE06, relaxed": "−2"}, "those_methods_agree_on_it": true, "notes": ["At charge −2, this is the form into which it settled while its hops were searched, 0.29 eV under the first search's lowest in r²SCAN.", "At charge −2, the film doesn't go back once the defect is undone, but in r²SCAN stays 0.10 eV over where it began."], "note_on_the_runs": "A run of rough relaxations has up to four, with the time of all and the steps of the longest.", "run_times": ["rough r²SCAN relaxations of a search, in our DFT code, 48 runs (171 to 172 atoms): 82 to 2,186 s each on 4 vCPUs (AMD EPYC, AMD EPYC 9755, Intel Xeon).", "relaxations with a learned potential, and not DFT, 2 runs (172 atoms): 6 to 7 s each on one shared H100.", "r²SCAN relaxation and single point, in our DFT code, 7 runs (171 to 172 atoms): 207 to 609 s each on 8 vCPUs (AMD EPYC, AMD EPYC 9755).", "single points in HSE06, DD-PBE0, HISS, with the search for lower states, in our DFT code, 5 runs (172 atoms): 40 to 137 s each on one H100.", "HSE06 relaxation and single point, in our DFT code, 7 runs (172 atoms): 25 to 61 s each on one H100.", "r²SCAN force constants by finite differences, in our DFT code, 4 runs (171 to 172 atoms): 209 to 315 s each on 8 vCPUs (AMD EPYC, AMD EPYC 9755).", "the molecule O₂ in each method, in our DFT code (2 atoms): 291 s on 8 vCPUs (AMD EPYC).", "rough r²SCAN relaxations of a search, in our DFT code (171 atoms): 64 s on 8 vCPUs (AMD EPYC).", "r²SCAN relaxation and single point, in our DFT code (171 atoms): 13 s on one H200.", "single points in HSE06, DD-PBE0, HISS, with the search for lower states, in our DFT code (171 atoms): 39 s on one H200.", "HSE06 relaxation and single point, in our DFT code (171 atoms): 28 s on one H200.", "single points in r²SCAN, HSE06, DD-PBE0, HISS, with the search for lower states, in our DFT code (171 atoms): 138 s on one H200.", "single points in HSE06, with the search for lower states, in our DFT code (171 atoms): 36 s on one H200."]}